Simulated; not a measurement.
{"guest": "Pt", "face": "RuAl(110)", "about": "Pt in place of Al, from the face inwards. That bears on whether it gathers at the face of a growing film of RuAl, or is buried in it. The face was cut from the crystal with a = 2.99 Å, with Al and Ru outermost. In r²SCAN+rVV10 a thinner clean slab has a lower magnetic state, which isn't used.", "method": "Plane-wave PAW DFT in VASP 6.6.1, with its usual datasets at 450 eV. rev-vdW-DF2 made the structures, from the proposals of the learned potential PET-MAD. RPBE, BEEF-vdW and r²SCAN+rVV10 are single points on those, with all lengths scaled to each one's own lattice. The face is an ideal one, in a small cell with no other defect, and energies are electronic unless they say otherwise. The slab is Al36Ru36, 10.6 Å thick with its lowest 24 atoms held, in a cell of 0.76 nm² by 24.1 Å. Its k-mesh is 3×3 for structures and 4×4 shifted for energies, which are extrapolated from a Gaussian smearing of 0.2 eV, and have a dipole correction. The slab's runs have no spin, and each state was tested for a magnet from one start in rev-vdW-DF2. Against rev-vdW-DF2's, lengths are +1.0% in RPBE, +0.6% in BEEF-vdW, -0.4% in r²SCAN+rVV10. The guest is counted from solid Pt, and the atom that it replaces from solid Al, which needn't be in equilibrium with this compound.", "search": "One Al atom was replaced in each of 3 of its planes. At each site, PET-MAD relaxed 32 starts up to 1.5 Å off the site, and DFT the lowest one or two that stayed within 2.4 Å of it and left the other atoms on theirs. Any structure in which whole planes of the film had slid was set aside, even if lower, since these values are for the unfaulted film. The guest may be lower between the atoms, on top of the face, or where a neighbour has filled the site, none of which is sought here, and nor is any barrier.", "known_errors": ["Our check against measurements, mostly quoted ones, had only lone atoms in pure metals, with no halogen and only two on a lattice site. It added the interstitials' zero-point energies. For the deepest H's energy against the enthalpy of solution in the bulk, in 14 cases (H), rev-vdW-DF2 was off by a mean 0.11 eV (24% of their mean size), and by 21% in the changes between them, which met our mark. The first figure is 42% in RPBE, 52% in BEEF-vdW and 23% in r²SCAN+rVV10. For the face's state against the deepest, beside the enthalpy of segregation, in 15 cases (C, S, Si and H), rev-vdW-DF2 was off by a mean 0.29 eV (23% of their mean size), and by 56% in the changes between them, which missed our mark. The first figure is 25% in RPBE, 25% in BEEF-vdW and 30% in r²SCAN+rVV10. Those on a lattice site were off by 0.70 eV (50%) and 0.75 eV (79%), against measurements that we had marked beforehand as weak.", "In random samples, the differences between a case's states and tops moved by a mean 0.01 eV (1% of their mean size) and at most 0.10 eV, in 174 cases, with two more k-points each way in rev-vdW-DF2. Lone atoms' formation energies then moved by a mean 0.01 eV (1% of their mean size) and at most 0.14 eV, in 171 cases. The Bader charges' grid wasn't tested.", "Our DFT code, a second code with its own datasets, differed on the energies between states and tops by a mean 0.02 eV (1% of their mean size) and at most 0.14 eV, in 122 cases, and in r²SCAN+rVV10 by a mean 0.02 eV (1% of their mean size) and at most 0.15 eV, in 122 cases. It didn't repeat the formation energies.", "On lattice sites, a larger slab moved those differences in rev-vdW-DF2 by a mean 0.11 eV (13% of their mean size) and at most 0.53 eV, in 18 cases, and the formation energies by a mean 0.09 eV (5% of their mean size) and at most 0.59 eV, in 20 cases.", "Between the atoms, a larger slab moved those differences in rev-vdW-DF2 by a mean 0.08 eV (4% of their mean size) and at most 0.37 eV, in 9 cases, and the formation energies by a mean 0.05 eV (4% of their mean size) and at most 0.20 eV, in 9 cases.", "With three times the starts, on the same potential, 1 of 119 states and 1 of 15 tops were new or over 0.05 eV lower."], "sites": [{"site_under_the_outermost_atoms_Å": 0.0, "the_guest_lies": "in the site", "formation_energy_eV": {"rev-vdW-DF2": 1.42, "RPBE": 1.27, "BEEF-vdW": 1.38, "r²SCAN+rVV10": 1.57, "range": "0.30 eV, 21% of their mean size", "signs": "agree"}, "energy_over_that_at_4.2_Å_eV": {"rev-vdW-DF2": -0.29, "RPBE": -0.4, "BEEF-vdW": -0.43, "r²SCAN+rVV10": -0.33, "range": "0.14 eV, 39% of their mean size", "signs": "agree"}, "in_rev-vdW-DF2": {"move_off_the_site_Å": 0.1, "height_over_the_clean_face's_outermost_atoms_Å": 0.1, "nearest_neighbours_Å": {"Ru": [2.64, 2.64, 2.64, 2.64, 2.65, 2.65], "Al": [2.94, 2.94, 3.08, 3.09]}, "bader_charge_e": -0.61, "largest_move_of_a_film_atom_Å": 0.09, "it_and_its_neighbours_Å": "Pt 0.00 0.00 0.10; Ru 0.50 -1.42 -2.07; Ru -0.51 1.42 -2.07; Ru 1.51 2.16 -0.06; Ru -1.52 -2.16 -0.06; Ru 2.55 -0.71 -0.06; Ru -2.55 0.71 -0.06; Al 0.99 -2.77 0.06; Al -1.00 2.77 0.06; Al 2.00 0.70 -2.14; Al -2.00 -0.70 -2.14"}}, {"site_under_the_outermost_atoms_Å": 2.1, "the_guest_lies": "in the site", "formation_energy_eV": {"rev-vdW-DF2": 1.63, "RPBE": 1.61, "BEEF-vdW": 1.74, "r²SCAN+rVV10": 1.85, "range": "0.24 eV, 14% of their mean size", "signs": "agree"}, "energy_over_that_at_4.2_Å_eV": {"rev-vdW-DF2": -0.07, "RPBE": -0.06, "BEEF-vdW": -0.07, "r²SCAN+rVV10": -0.06, "range": "0.01 eV, of values near zero", "signs": "agree"}, "in_rev-vdW-DF2": {"move_off_the_site_Å": 0.08, "height_over_the_clean_face's_outermost_atoms_Å": -2.04, "nearest_neighbours_Å": {"Ru": [2.62, 2.62, 2.63, 2.63, 2.64, 2.64, 2.66, 2.66], "Al": [2.89, 2.89, 2.98, 2.98, 3.02, 3.02]}, "bader_charge_e": -0.62, "largest_move_of_a_film_atom_Å": 0.14, "it_and_its_neighbours_Å": "Pt 0.00 0.00 -2.04; Ru 1.50 2.15 -2.09; Ru -1.50 -2.15 -2.09; Ru -2.53 0.72 -2.09; Ru 2.53 -0.72 -2.09; Ru 0.52 -1.53 0.05; Ru -0.52 1.53 0.05; Ru 0.50 -1.41 -4.23; Ru -0.50 1.41 -4.24; Al 1.92 0.66 0.02; Al -1.92 -0.66 0.02; Al -1.00 2.81 -2.12; Al 1.00 -2.81 -2.13; Al 1.99 0.71 -4.20; Al -1.99 -0.71 -4.20"}}, {"site_under_the_outermost_atoms_Å": 4.2, "the_guest_lies": "in the site", "formation_energy_eV": {"rev-vdW-DF2": 1.71, "RPBE": 1.67, "BEEF-vdW": 1.81, "r²SCAN+rVV10": 1.9, "range": "0.23 eV, 13% of their mean size", "signs": "agree"}, "in_rev-vdW-DF2": {"move_off_the_site_Å": 0.01, "height_over_the_clean_face's_outermost_atoms_Å": -4.2, "nearest_neighbours_Å": {"Ru": [2.61, 2.61, 2.62, 2.62, 2.62, 2.62, 2.63, 2.63], "Al": [2.97, 2.97, 2.99, 2.99, 2.99, 2.99]}, "bader_charge_e": -0.61, "largest_move_of_a_film_atom_Å": 0.09, "it_and_its_neighbours_Å": "Pt 0.00 0.00 -4.20; Ru 1.50 2.14 -4.21; Ru -1.50 -2.14 -4.21; Ru 2.52 -0.72 -4.21; Ru -2.52 0.72 -4.21; Ru 0.51 -1.43 -6.34; Ru -0.51 1.43 -6.34; Ru -0.51 1.43 -2.06; Ru 0.51 -1.43 -2.06; Al -1.99 -0.70 -2.11; Al 1.99 0.70 -2.11; Al -1.00 2.82 -4.20; Al 1.00 -2.82 -4.20; Al 1.99 0.70 -6.33; Al -1.99 -0.70 -6.33"}}], "run_times": ["rev-vdW-DF2 single points on a crystal at several volumes in VASP, 3 runs (1 to 2 atoms): 353 to 379 s each on 16 vCPUs (AMD EPYC, Intel Xeon).", "RPBE single points on a crystal at several volumes in VASP, 3 runs (1 to 2 atoms): 19 to 29 s each on 16 vCPUs (AMD EPYC).", "BEEF-vdW single points on a crystal at several volumes in VASP, 3 runs (1 to 2 atoms): 347 to 467 s each on 16 vCPUs (AMD EPYC).", "r²SCAN+rVV10 single points on a crystal at several volumes in VASP, 3 runs (1 to 2 atoms): 96 to 132 s each on 16 vCPUs (AMD EPYC).", "a search with the learned potential PET-MAD, 4 runs (72 atoms): 41 to 50 s each on 16 vCPUs (AMD EPYC, Intel Xeon).", "rev-vdW-DF2 relaxation of a slab in VASP, with the learned potential PET-MAD choosing the steps, 5 runs (72 atoms): 670 to 1,074 s each on 16 vCPUs (AMD EPYC, Intel Xeon).", "rev-vdW-DF2 single point on a slab in VASP, with Bader's charges by critic2, 4 runs (72 atoms): 567 to 947 s each on 16 vCPUs (AMD EPYC, Intel Xeon).", "RPBE, BEEF-vdW and r²SCAN+rVV10 single points on a slab in VASP, 4 runs (72 atoms): 2,503 to 3,871 s each on 16 vCPUs (AMD EPYC, Intel Xeon).", "rev-vdW-DF2 test for spin in VASP, 4 runs (72 atoms): 2,207 to 2,730 s each on 16 vCPUs (AMD EPYC, Intel Xeon)."]}